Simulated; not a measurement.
{"formula": "Mg2Rh2AgZn5", "space_group": "P4/mbm", "property": "electric field gradients and quadrupole couplings", "method": {"name": "r²SCAN", "program": "dft", "known_error": "In our tests on 74 crystals, 83 quadrupole couplings of various elements lay typically 10% from the measured ones, and within 25% four times in five, though small ones can be far off."}, "notes": ["The gradients are for atoms at rest. Vzz is the tensor's principal value of largest size. A coupling is the size of eQVzz/h, for the isotope's tabulated quadrupole moment Q (Stone, IAEA, INDC(NDS)-0833, 2021). A site's number counts its element's sites in the structure's order."], "caution": "Some of these results are doubtful; see the notes after them.", "values": {"sites": {"Mg": {"Vzz_1e21_V_per_m2": -3.36, "asymmetry": 0.64, "isotope": "25Mg", "quadrupole_coupling_size_MHz": 16.2, "highest_NQR_line_MHz": 4.54}, "Rh": {"Vzz_1e21_V_per_m2": -4.78, "asymmetry": 0.55}, "Ag": {"Vzz_1e21_V_per_m2": -0.94, "asymmetry": 0.0}, "Zn1": {"Vzz_1e21_V_per_m2": 8.65, "asymmetry": 0.72, "Vzz_axis": "at right angles to c", "isotope": "67Zn", "quadrupole_coupling_size_MHz": 25.5, "highest_NQR_line_MHz": 7.07}, "Zn2": {"Vzz_1e21_V_per_m2": 6.25, "asymmetry": 0.48, "Vzz_axis": "at right angles to c", "isotope": "67Zn", "quadrupole_coupling_size_MHz": 18.4, "highest_NQR_line_MHz": 5.31}}}, "structure": {"cell": {"a": 8.925, "c": 3.978}, "sites": [["Mg", "4g", 0.1704, 0.6704, 0], ["Rh", "4g", 0.3761, 0.8761, 0], ["Ag", "2a", 0, 0, 0], ["Zn", "2c", 0, 0.5, 0.5], ["Zn", "8j", 0.0742, 0.2029, 0.5]], "relaxed_in": "r²SCAN", "starting_structure": "a calculated one from the Alexandria database"}, "ground_state": {"method": "r²SCAN", "program": "dft", "energy_above_hull_meV_per_atom": 82, "magnetic_order": "none"}, "notes_on_the_results": {"notes": ["At Mg, Rh and Ag, a coarser mesh of k-points may change the gradient by up to a quarter, or by 0.04 × 10²¹ V/m² where it is small."]}, "run_times": {"this_property": ["r²SCAN single point with electric field gradients, 2 runs (20 atoms): 20 s (288 k-points) and 35 s (550 k-points) on 16 vCPUs (Intel Xeon)."]}}